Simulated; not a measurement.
{"formula": "CaMg3Rh", "space_group": "P2_1/m", "property": "Bader charges", "method": {"name": "r²SCAN, with Bader's analysis of the density", "program": "our DFT code", "known_error": "In our tests on over 100 crystals, our DFT code's and VASP's mean charges of an element differed by 0.01 e in the median, and by about 0.3 e at most, in perchlorates, where our DFT code's match a calculation with all the electrons."}, "notes": ["Sites are numbered by element in the order of the structure's list, and are given only where an element's atoms differ by 0.05 e or more.", "A Bader charge is not an oxidation state: in a salt it's usually smaller, and in an alloy it also counts how the atoms share the space.", "Our own script averages the atoms' charges, and gives any maximum of the density on a bond between two like atoms of a non-metal or metalloid to those atoms.", "Electrons between the atoms, as in an electride, count as an atom's unless the density has a maximum there."], "structure": {"cell": {"a": 5.588, "b": 6.005, "c": 7.221, "beta": 109.93}, "sites": [["Ca", "2e", 0.0852, 0.25, 0.3961], ["Mg", "2e", 0.026, 0.25, 0.8717], ["Mg", "4f", 0.4865, 0.0001, 0.2121], ["Rh", "2e", 0.6429, 0.25, 0.5355]], "relaxed_in": "r²SCAN", "starting_structure": "a calculated one from the Alexandria database"}, "values": {"mean_charges_e": {"Ca": 1.31, "Mg": 0.72, "Rh": -3.48}, "charges_of_unlike_sites_e": {"Mg1": 0.33, "Mg2": 0.92}, "mean_basin_volumes_Å3": {"Ca": 15.3, "Mg": 17.1, "Rh": 47.2}}, "ground_state": {"method": "r²SCAN", "program": "our DFT code", "energy_above_hull_meV_per_atom": 68, "magnetic_order": "none"}, "run_times": {"this_property": ["Our DFT code, r²SCAN single point with Bader charges (10 atoms, 420 k-points): 16 s on 16 vCPUs (AMD EPYC)."]}}